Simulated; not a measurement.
{"formula": "TaCrB4", "space_group": "P6/mmm", "property": "relaxed structure and formation energy", "method": {"name": "r²SCAN", "program": "dft", "known_error": "On magnetic metals in our tests, it missed measured formation enthalpies by 0.08 eV per atom and volumes by 2% on average. Its competing phases and elements may have used any of our builds. Put on one zero, their energies agreed within 0.13 meV per atom in nine of ten, but about one magnetic run in fifty ended in another state."}, "notes": ["A learned potential took the relaxation's first steps, and DFT finished it. No distortion of lower symmetry was looked for, except any that an order of spins or orbitals brings, so the crystal may be unstable against one.", "The values with spin–orbit coupling rest on a further run, with no atom moved and the spins started along c. All the others leave it out.", "The hull is built from a list of measured and predicted phases of these elements, in the same method. Most of those were relaxed by a learned potential and then loosely by DFT, which in a few left the potential's cell as it was.", "In our tests the cohesive energies of 22 transition metals missed by 0.4 eV per atom on average, and a compound carries its elements' errors in proportion.", "The states at the Fermi level are averaged over about 0.1 eV.", "The formation energy is relative to bcc Ta, antiferromagnetic bcc Cr and α-rhombohedral B.", "Our list of phases has no other structure of this formula, so none was compared.", "The relaxed crystal is itself among the listed phases, one from the Materials Project.", "r²SCAN puts the magnetic metals Cr, Fe and Co too low in energy beside many of their compounds, so one that has been made can seem unstable, most of all where that element is among its competing phases. In our tests, the formation energies of CoSb, Co₂P, Zr₂Co, HfCo₂, FeGe, FeSi and Cr₃Si lay about 0.1 to 0.2 eV per atom above measured ones, but those of Pt's alloys with Cr or Fe (CrPt₃, FePt, FePt₃ and Fe₃Pt) lay about as far below.", "r²SCAN can give a metal moments that are too large, or that the real one lacks, and can choose the wrong order."], "structure": {"cell": {"a": 3.041, "c": 6.433}, "sites": [["Ta", "1a", 0, 0, 0], ["Cr", "1b", 0, 0, 0.5], ["B", "4h", "1/3", "2/3", 0.2618]], "relaxed_in": "r²SCAN", "before_relaxation": {"source": "a calculated one from the Materials Project", "space_group": "P6/mmm", "cell": {"a": 3.069, "c": 6.208}, "sites": [["Ta", "1a", 0, 0, 0], ["Cr", "1b", 0, 0, 0.5], ["B", "4h", "1/3", "2/3", 0.2666]]}}, "values": {"formation_energy_eV_per_atom": -0.557, "energy_above_hull_meV_per_atom": 7, "cohesive_energy_eV_per_atom": 6.59, "band_gap_eV": 0.0, "states_at_fermi_level_per_eV_per_atom": 0.2, "unenhanced_sommerfeld_coefficient_mJ_per_K2_per_mol_of_atoms": 0.47, "density_g_per_cm3": 8.9, "volume_Å3_per_atom": 8.58, "magnetic_order": "antiferromagnetic", "kind_of_order_is_decided_in_this_method": true, "net_moment_μB_per_formula_unit": 0.0, "formation_energy_with_spin_orbit_eV_per_atom": -0.555, "band_gap_with_spin_orbit_eV": 0.0, "states_at_fermi_level_with_spin_orbit_per_eV_per_atom": 0.2, "dimensions_of_bonding": 3, "is_polar": false, "nearest_neighbours_Å": {"B–B": 1.76, "Cr–B": 2.33, "Ta–B": 2.43}, "neighbours": {"Ta": "12 B at 2.43 Å, 6 Ta at 3.04 Å and 2 Cr at 3.22 Å", "Cr": "12 B at 2.33 Å, 6 Cr at 3.04 Å and 2 Ta at 3.22 Å", "B": "3 B at 1.76 Å, 3 Cr at 2.33 Å and 3 Ta at 2.43 Å"}, "lowest_mixture_of_other_formulas": [{"formula": "Ta5B12", "space_group": "R-3m", "share_of_atoms": 0.567, "formation_energy_eV_per_atom": -0.711, "structure_is_from": "our own calculations"}, {"formula": "CrB2", "space_group": "P6/mmm", "share_of_atoms": 0.3, "formation_energy_eV_per_atom": -0.351, "structure_is_from": "the Materials Project"}, {"formula": "CrB", "space_group": "I4_1/amd", "share_of_atoms": 0.133, "formation_energy_eV_per_atom": -0.424, "structure_is_from": "the Materials Project"}], "energy_above_that_mixture_meV_per_atom": 7}, "notes_on_the_results": {"notes": ["Its electrons could fill whole bands, but these overlap the next by at least 0.73 eV."]}, "run_times": {"relaxation_and_ground_state": ["r²SCAN single point, 8 runs: from 7 s (6 atoms, 256 k-points, spin-polarised) to 13 s (6 atoms, 2,048 k-points, spin-polarised) on 4 vCPUs (AMD EPYC), summing to 77 s.", "r²SCAN single point, 7 runs (spin-polarised): from 7 s (12 atoms, 588 k-points, light settings) to 16 s (24 atoms, 288 k-points, light settings) on 16 vCPUs (AMD EPYC), summing to 76 s.", "r²SCAN relaxation (6 atoms, 864 k-points, spin-polarised, 9 steps): 18 s on 4 vCPUs (AMD EPYC).", "r²SCAN relaxation, 3 runs (12 atoms, spin-polarised): from 13 s (360 k-points, 7 steps) to 17 s (1,024 k-points, 6 steps) on 16 vCPUs (AMD EPYC), summing to 46 s.", "r²SCAN single point with band energies (12 atoms, 1,024 k-points, bands at 174 k-points, spin-polarised): 12 s on 16 vCPUs (AMD EPYC).", "r²SCAN single point with density of states (12 atoms, 300 k-points, 2,400-point k-mesh for the density of states, spin-polarised): 14 s on 16 vCPUs (AMD EPYC).", "r²SCAN+SOC single point with density of states (12 atoms, 300 k-points, 2,400-point k-mesh for the density of states): 22 s on 16 vCPUs (AMD EPYC).", "Together these used 52 vCPU-minutes."]}}